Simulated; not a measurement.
{"formula": "RbKSi2O5", "space_group": "P2_1/c", "property": "relaxed structure and formation energy", "method": {"name": "r²SCAN", "program": "dft", "known_error": "On oxides and halides in our tests, it missed measured formation enthalpies by 0.07 eV per atom and volumes by 1% on average. Its competing phases and elements may have used any of our builds. Put on one zero, their energies agreed within 0.13 meV per atom in nine of ten, but about one magnetic run in fifty ended in another state."}, "notes": ["A learned potential took the relaxation's first steps, and DFT finished it. No distortion of lower symmetry was looked for, except any that an order of spins or orbitals brings, so the crystal may be unstable against one.", "The hull is built from a list of measured and predicted phases of these elements, in the same method. Most of those were relaxed by a learned potential and then loosely by DFT, which in a few left the potential's cell as it was.", "A label such as Si1 counts that element's sites, in the structure's order.", "The formation energy is relative to bcc Rb, bcc K, diamond Si and O₂ molecules.", "Our list of phases has no other structure of this formula, so none was compared.", "The gap in r²SCAN is typically 20 to 30% too narrow, by our tests."], "structure": {"cell": {"a": 4.927, "b": 14.538, "c": 8.14, "beta": 91.37}, "sites": [["Rb", "4e", 0.2048, 0.2201, 0.2538], ["K", "4e", 0.2687, 0.597, 0.9832], ["Si", "4e", 0.1946, 0.0457, 0.8041], ["Si", "4e", 0.2979, 0.6207, 0.5114], ["O", "4e", 0.1239, 0.5653, 0.6496], ["O", "4e", 0.2283, 0.7258, 0.4948], ["O", "4e", 0.2435, 0.0749, 0.621], ["O", "4e", 0.2471, 0.5656, 0.3342], ["O", "4e", 0.379, 0.1041, 0.9396]], "relaxed_in": "r²SCAN", "before_relaxation": {"source": "a guess, made by putting other elements into another crystal's structure, and relaxing or resizing it with learned potentials", "space_group": "P2_1/c", "cell": {"a": 4.959, "b": 14.544, "c": 8.158, "beta": 90.96}, "sites": [["Rb", "4e", 0.2167, 0.2218, 0.242], ["K", "4e", 0.2628, 0.597, 0.9838], ["Si", "4e", 0.1988, 0.046, 0.8046], ["Si", "4e", 0.2954, 0.621, 0.5115], ["O", "4e", 0.1176, 0.5665, 0.649], ["O", "4e", 0.226, 0.7258, 0.4924], ["O", "4e", 0.2493, 0.0745, 0.6216], ["O", "4e", 0.2496, 0.5651, 0.3356], ["O", "4e", 0.3843, 0.1045, 0.938]]}}, "values": {"formation_energy_eV_per_atom": -2.733, "energy_above_hull_meV_per_atom": 0, "cohesive_energy_eV_per_atom": 5.53, "band_gap_eV": 5.17, "gap_is_direct": false, "least_direct_gap_eV": 5.18, "density_g_per_cm3": 2.97, "volume_Å3_per_atom": 16.19, "magnetic_order": "none", "dimensions_of_bonding": 3, "is_polar": false, "nearest_neighbours_Å": {"Si–O": 1.57, "K–O": 2.59, "Rb–O": 2.91}, "neighbours": {"Rb": "11 O at 2.91 to 3.66 Å, 3 Si (1 at 3.43, 1 at 3.55 and 1 at 3.61 Å) and 2 K at 3.67 and 3.78 Å [2 more O at 4.25 to 4.27 Å]", "K": "6 O at 2.59 to 2.90 Å", "Si1 and Si2": "4 O at 1.57 to 1.66 Å [SiO₄ tetrahedron, angles 105 to 115°]", "O1": "2 Si at 1.64 and 1.65 Å (139° apart) and 1 K at 2.83 Å", "O2": "1 Si at 1.57 Å, 1 K at 2.59 Å and 4 Rb (2 at 2.91 to 3.09 and 2 at 3.49 to 3.51 Å)", "O3": "1 Si at 1.57 Å, 3 K (1 at 2.59, 1 at 2.66 and 1 at 2.74 Å) and 2 Rb at 3.18 and 3.66 Å", "O4": "2 Si at 1.66 Å (128° apart), 1 K at 2.90 Å and 2 Rb at 3.23 and 3.60 Å", "O5": "2 Si at 1.65 Å (139° apart) and 2 Rb at 3.08 and 3.20 Å"}, "shortest_distances_of_other_pairs_Å": {"Si–Si": 2.99, "K–Si": 3.31, "K–K": 3.63}, "lowest_mixture_of_other_formulas": [{"formula": "Rb2Si2O5", "space_group": "P2_1/c", "share_of_atoms": 0.5, "formation_energy_eV_per_atom": -2.729, "structure_is_by_analogy": true}, {"formula": "K2Si2O5", "space_group": "P2_1/c", "share_of_atoms": 0.5, "formation_energy_eV_per_atom": -2.738, "structure_is_by_analogy": true}], "energy_above_that_mixture_meV_per_atom": 0}, "notes_on_the_results": {"notes": ["Through its 4 O, each Si shares corners with 3 Si (Si–O–Si 128 to 139°). That count leaves out Rb and K.", "The K₂Si₂O₅ in the mixture lies 4 meV per atom below a measured form, which is in space group Cc (COD 2003026).", "The relaxed crystal is itself among the listed phases, one built by analogy with a form of RbNaSi₂O₅.", "No moments survive from a start with parallel spins.", "The band gap is indirect, from the zone-boundary point k = (0.5, 0, 0) to Γ. The least direct gap lies at Γ. Here k is in the reciprocal axes of the conventional cell."]}, "run_times": {"relaxation_and_ground_state": ["The learned potential PET-MAD, first guess at the structure, which DFT may not use (36 atoms): 10 s on 4 vCPUs (AMD EPYC).", "r²SCAN single point, 2 runs (36 atoms): 19 s (20 k-points, spin-polarised) and 22 s (72 k-points) on 16 vCPUs (Intel Xeon).", "r²SCAN relaxation (36 atoms, 20 k-points, 6 steps): 17 s on 16 vCPUs (Intel Xeon).", "r²SCAN single point with band energies, 2 runs (36 atoms, 20 k-points): 14 s (bands at 15 k-points) and 21 s (bands at 40 k-points) on 16 vCPUs (Intel Xeon).", "Together these used 25 vCPU-minutes."]}}